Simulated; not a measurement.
{"formula": "Y3Zn8In", "space_group": "R3m", "property": "orbital make-up of the electronic states", "method": {"name": "r²SCAN, with Löwdin's projections of the states", "program": "our DFT code", "known_error": "In our tests on 61 crystals, our DFT code and VASP agreed within 0.05 eV on a centre and 1 point on a share nine times in ten, but another choice of orbitals often changes a share by 10 to 60% of itself, and typically moves a centre by 0.1 eV, or by 0.3 for an early metal's d and 0.7 for a metal's p."}, "notes": ["Our DFT code projects the states on free atoms' orbitals, made orthogonal by Löwdin's method, and our own script averages over energy, so counts and shares are approximate.", "A shell's centre is the mean energy of the middle 80% of its filled states, over all its element's atoms, and its marks are the means around their 10% and 90% points. Its count includes its share of the bonds, so a formally empty shell has one too.", "In our tests against measurement (in arXiv:1505.05245 and arXiv:2007.11150), r²SCAN put the d states of Zn and Cd 1.6 to 3.2 eV too high.", "Energies are from the Fermi level, and states are counted down to −17 eV. A shell may have gaps between its marks, so its centre is a mean and needn't be a level. Weight in a distant band can pull a mark far out, and the centre too.", "Densities of states are of both spins, and are converged to about 5%, except beside narrow peaks and in dips. Those at the Fermi level are averaged over about 0.1 eV, so beside a steep edge they take in its tail.", "The rest of the states lies in shells that aren't named, such as most elements' outer s, or in no orbital, as between the atoms. Most metals' empty p shells aren't projected on, so their neighbours' counts and shares take in part of that weight.", "The d shell of Y is wide enough to take in part of the neighbours' states, so its weight in the filled states and at the Fermi level can be too high.", "These states are calculated without spin–orbit coupling, which would split In 5p."], "values": {"filled_shells": {"Y 4d": {"electrons_per_atom": 2.7, "centre_eV": -2.13, "lower_mark_eV": -6.3, "upper_mark_eV": -0.3}, "Zn 3d": {"electrons_per_atom": 10.0, "centre_eV": -7.58, "lower_mark_eV": -8.1, "upper_mark_eV": -7.1}, "In 5s": {"electrons_per_atom": 1.4, "centre_eV": -5.97, "lower_mark_eV": -8.6, "upper_mark_eV": -2.1}, "In 5p": {"electrons_per_atom": 2.9, "centre_eV": -3.27, "lower_mark_eV": -7.3, "upper_mark_eV": -0.9}}, "states_at_the_fermi_level_per_eV_per_atom": 0.51, "mean_states_per_eV_per_atom_in_ranges_from_the_fermi_level": {"−1.5 to 0 eV": 0.44, "−0.3 to 0 eV": 0.41, "0 to 0.3 eV": 0.64, "0 to 1.5 eV": 0.6}, "shares_at_the_fermi_level_percent": {"Y 4d": 54, "In 5p": 5, "Zn 3d": 2, "In 5s": 1, "the rest": 38}, "states_at_the_fermi_level_per_eV_per_atom_of_its_element": {"Y 4d": 1.12, "Zn 3d": 0.012, "In 5s": 0.073, "In 5p": 0.28}}, "structure": {"cell": {"a": 5.412, "c": 26.343}, "sites": [["Y", "3a", 0, 0, 0], ["Y", "3a", 0, 0, 0.1263], ["Y", "3a", 0, 0, 0.5085], ["Zn", "3a", 0, 0, 0.3179], ["Zn", "3a", 0, 0, 0.8141], ["Zn", "9b", 0.1637, 0.8363, 0.3999], ["Zn", "9b", 0.1656, 0.8344, 0.8978], ["In", "3a", 0, 0, 0.6318]], "relaxed_in": "r²SCAN", "starting_structure": "a calculated one from the Alexandria database"}, "ground_state": {"method": "r²SCAN", "program": "our DFT code", "energy_above_hull_meV_per_atom": 130, "magnetic_order": "none"}, "notes_on_the_results": {"notes": ["Within 1.5 eV of the Fermi level the density of states, per eV and atom and averaged over about 0.1 eV, is highest (0.72) at +0.80 eV. It stays above half of that from −1.83 to +1.38 eV, which reaches beyond those 1.5 eV. Within 1.5 eV of the Fermi level it is lowest (0.21) at the upper end of that range."]}, "run_times": {"this_property": ["Our DFT code, r²SCAN single point with density of states (12 atoms, 8×8×8 k-mesh, 14×14×14 k-mesh for the density of states): 1.8 min on 16 vCPUs (Intel Xeon)."]}}